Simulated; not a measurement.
{"formula": "Ag2BeSnSe4", "space_group": "I-4", "property": "electric field gradients and quadrupole couplings", "method": {"name": "r²SCAN+rVV10", "program": "dft", "known_error": "In our tests on 74 crystals, 83 quadrupole couplings of various elements lay typically 10% from the measured ones, and within 25% four times in five, though small ones can be far off."}, "notes": ["The gradients are for atoms at rest. Vzz is the tensor's principal value of largest size. A coupling is the size of eQVzz/h, for the isotope's tabulated quadrupole moment Q (Stone, IAEA, INDC(NDS)-0833, 2021). A site's number counts its element's sites in the structure's order.", "Spin–orbit coupling is left out, which can move the gradients at and beside Sn. In our tests it moved some heavy elements' by next to nothing, and Bi's in Bi₂Se₃ by over half.", "The remaining notes are on the crystal's structure and ground state.", "r²SCAN+rVV10 puts Cu's and Ag's filled d levels too high, so such a compound's gap is typically 0.6 to 1.1 eV too narrow, and can close."], "values": {"sites": {"Ag1": {"Vzz_1e21_V_per_m2": 6.02, "asymmetry": 0.0}, "Ag2": {"Vzz_1e21_V_per_m2": 3.34, "asymmetry": 0.0}, "Be": {"Vzz_1e21_V_per_m2": 0.023, "asymmetry": 0.0, "Vzz_axis": "along c", "isotope": "9Be", "quadrupole_coupling_size_MHz": 0.03, "highest_NQR_line_MHz": 0.015}, "Sn": {"Vzz_1e21_V_per_m2": -1.0, "asymmetry": 0.0}, "Se": {"Vzz_1e21_V_per_m2": 26.3, "asymmetry": 0.29}}}, "structure": {"cell": {"a": 5.966, "c": 10.841}, "sites": [["Ag", "2a", 0, 0, 0], ["Ag", "2c", 0, 0.5, 0.25], ["Be", "2b", 0, 0, 0.5], ["Sn", "2d", 0, 0.5, 0.75], ["Se", "8g", 0.216, 0.227, 0.6126]], "relaxed_in": "r²SCAN+rVV10", "starting_structure": "a calculated one from the Alexandria database"}, "ground_state": {"method": "r²SCAN+rVV10", "program": "dft", "energy_above_hull_meV_per_atom": 15, "magnetic_order": "none"}, "run_times": {"this_property": ["r²SCAN+rVV10 single point with electric field gradients (8 atoms, 200 k-points): 13 s on 4 vCPUs (AMD EPYC)."]}}